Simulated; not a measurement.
{"formula": "Sc2Rh5ZnB2", "space_group": "P4/mbm", "property": "dilute substitutional solute", "of": {"solute": "Si"}, "method": {"name": "r²SCAN supercell, relaxed in a fixed cell and corrected for its strain", "program": "dft", "known_error": "In pure non-magnetic metals, plain r²SCAN missed 22 measured heats of solution by 0.13 eV on average and up to 0.5, 32 changes of volume by 0.6 Å³ and up to 3.8, with transition metals' the worst, and 18 bindings with a vacancy by 0.07 eV and up to 0.2, and all three heats at saturation were 0.3 to 0.7 eV too high; no compound was checked."}, "notes": ["One atom of Si took the place of one of Zn or B or Sc or Rh in a supercell of 80 atoms that repeats every 11.1 Å, and the atoms were relaxed in the fixed cell. Each of five unlike sites was calculated.", "An element's sites are numbered in the order in which the structure lists them."], "caution": "Some of these results are doubtful; see the notes after them.", "structure": {"cell": {"a": 9.277, "c": 3.038}, "sites": [["Sc", "4g", 0.1754, 0.6754, 0], ["Rh", "2c", 0, 0.5, 0.5], ["Rh", "8j", 0.0705, 0.2169, 0.5], ["Zn", "2a", 0, 0, 0], ["B", "4g", 0.374, 0.874, 0]], "relaxed_in": "r²SCAN", "starting_structure": "a calculated one from the Materials Cloud three-dimensional crystals database, as copied in the data set Massive Atomic Diversity"}, "values": {"replaces": "Zn", "heat_of_solution_from_its_element_eV": -2.73, "chemical_potential_of_the_replaced_atom_for_that_heat_from_its_element_eV": -1.38, "heat_of_solution_at_saturation_eV": -0.47, "change_of_volume_Å3_per_solute_atom": -2.3}, "ground_state": {"method": "r²SCAN", "program": "dft", "energy_above_hull_meV_per_atom": 0, "magnetic_order": "none"}, "notes_on_the_results": {"notes": ["Its heat of solution on Zn is −2.73 eV, counted from Si (space group Fd-3m), so dissolving it gives off heat. That is for the growth of the host that favours the solute most, with a chemical potential, counted from the element at 0 K, of −1.38 eV for Zn, in equilibrium with solid Sc₃Rh₅B₂ from the Materials Project, solid ScRh₃B from the Materials Project and solid Sc₂RhB₆ from the Materials Project. The heat would be −1.47 eV on B, −1.07 eV on Sc, 0.28 eV on Rh1 and 0.66 eV on Rh2, in the growth that favours each. So those differences needn't be site preferences. The Si prefers the site of Zn to that of B by 2.09 eV where the host is grown poorest in Zn, the site of Zn to that of B by 0.48 eV where it is poorest in B, the site of Zn to that of Sc by 1.18 eV where it is poorest in Sc, and the site of Zn to that of B by 0.70 eV where it is poorest in Rh. At saturation the heat on Zn is −0.47 eV, with chemical potentials, counted from the elements at 0 K, of −1.89 eV for Si and −1.01 eV for Zn, in equilibrium with solid Sc₂Rh₅SiB₂ from OQMD. That heat depends on how stable solid Sc₂Rh₅SiB₂ really is, for which only a predicted structure was used. With little or no cost even then, it may dissolve far beyond the dilute limit, or form a compound that isn't listed.", "With the Si on Zn, relaxing moves the nearest atoms: 8 Rh by 0.07 Å inwards; 2 Zn by 0.02 Å outwards. The Si stays on the site, and as nearest neighbours has 8 Rh at 2.54 Å and 2 Zn at 3.06 Å. By the cell's stress and the host's bulk modulus, each atom of Si would shrink the crystal by 2.3 Å³, or 18% of a mean atom's volume. This state has no moments, and no run started with one on the solute.", "On B the Si would change the volume by +8.9 Å³, and has 6 Rh at 2.29 to 2.34 Å and 1 Sc at 2.72 Å. On Sc it would change the volume by −4.0 Å³, ends 0.52 Å off the site, and has 6 Rh at 2.50 to 2.72 Å, 2 B at 2.63 to 2.70 Å and 2 Sc at 3.00 Å. On Rh1 it would change the volume by +0.4 Å³, and has 4 B at 2.30 Å and 4 Rh at 2.54 Å. On Rh2 it would change the volume by +1.0 Å³, and has 2 B at 2.29 Å, 1 Rh at 2.62 Å and 2 Zn at 2.62 Å.", "No site between the atoms was calculated. Each cell was relaxed again after the Si had been pushed 0.3 Å off its place, so that no symmetry could hold it. That lowered the cell's energy by 0.03 eV for the lone Si on Sc, and the results above are for that form. A lower form may still have been missed. Zero-point motion and the entropy of vibrations are left out."]}, "run_times": {"this_property": ["Choice of a supercell: 3 s on 16 vCPUs (AMD EPYC).", "r²SCAN single point, 15 runs: from 13 s (20 atoms, 768 k-points) to 8.0 min (80 atoms, 192 k-points) on 16 vCPUs (AMD EPYC), summing to 34 min.", "r²SCAN relaxation in a fixed cell, 16 runs (80 atoms, 3×3×3 k-mesh): from 28 s (4 steps) to 3.5 min (7 steps) on 16 vCPUs (AMD EPYC), summing to 26 min.", "Together these used 16 vCPU-hours.", "Its runs, timed or not, include those on the perfect crystal, but not any shared ones behind its elements' energies and its competing phases."]}}